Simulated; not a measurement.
{"material": "Ga(010) on NbSi₂(11−21) (C40 structure)", "family": "metal films on silicides and a germanide", "design": {"metal": "Ga(010)", "substrate": "NbSi2(11-21)"}, "interface": "Ga(010) on NbSi₂(11−21) (C40 structure)", "metal_structure": "α-gallium", "model": "A clean film on a clean face, at 0 K. It is strained to a common cell with at least six of its atoms to a layer, and never to a smaller one or a multiple of that, even where the two lattices match, so it usually meets the face at many different sites. The work of adhesion is the work to part them, or twice the metal's surface energy if that is less. The contact angle follows from it by the Young–Dupré equation.", "method": "r²SCAN+rVV10 with PAW at 450 eV, in the DFT code. The learned potential PET-MAD searched for the face's reconstruction and the film's placing, and DFT relaxed the lowest that it found, with the ceramic's lower half held and the film's outer layers rigid. There is no dipole correction. Each material's crystal and surface energy, and an insulator's band edges, were calculated once beforehand, and aren't among this design's timed runs.", "check_against_measurements": {"summary": "No measurement of wetting was found for these crystals, so the values are unchecked. On insulating oxides and halides, the same method's changes were 0.73 J/m² off, against 0.84 for predicting none.", "properties": {}}, "warnings": ["To fit the cell, the film is strained by over 7% in one direction, far more than a thick film would hold. The work to part is that strained film's, while the metal's surface energy, which sets the contact angle and caps the work of adhesion, is the unstrained one."], "caution": "Some of these results are doubtful; see the notes after them.", "work_of_adhesion_J_per_m2": 2.18, "work_to_part_J_per_m2": 2.18, "work_to_part_before_sides_relax_J_per_m2": 2.59, "work_to_part_by_PET_MAD_J_per_m2": 2.04, "given_back_as_sides_relax_J_per_m2": {"film": 0.3, "ceramic": 0.1}, "contact_angle_degrees": 49, "metal_surface_energy_J_per_m2": 1.32, "ceramic_surface_energy_mean_of_both_faces_J_per_m2": 2.28, "first_layer_above_highest_ceramic_atom_angstrom": 1.85, "first_layer_to_nearest_ceramic_atom": {"Ga–Si": {"least_angstrom": 2.49, "mean_angstrom": 2.65, "film_atoms": 12, "film_atoms_near_the_least": 10, "near_means_within_angstrom": 0.35}, "Ga–Nb": {"least_angstrom": 2.65, "mean_angstrom": 2.91, "film_atoms": 12, "film_atoms_near_the_least": 11, "near_means_within_angstrom": 0.35}}, "in_the_top_angstrom_of_a_cell_of_the_bare_face": "6 Si and 3 Nb", "area_angstrom2": 116.0, "film_principal_strains": [0.0392, -0.0713], "angle_as_laid_between_film_shortest_in_plane_bond_and_face_shortest_repeat_degrees": 22.8, "k_mesh": [3, 2, 1], "crystals": ["NbSi₂ is indexed in P6222, with a = 4.783 Å, c = 6.579 Å, as DFT relaxed it. It started from the Crystallography Open Database's entry 1532204, which PET-MAD relaxed first.", "Ga is indexed in Cmce, with a = 4.461 Å, b = 7.564 Å, c = 4.491 Å, as DFT relaxed it."], "structure_relaxed_by_PET_MAD": {"cell_angstrom": [[-4.219, 7.13, 0.0], [-12.049, -7.13, 0.0], [0.0, 0.0, 29.664]], "elements": ["Si", "Si", "Nb", "Nb", "Si", "Si", "Si", "Si", "Si", "Si", "Nb", "Nb", "Si", "Si", "Nb", "Nb", "Si", "Si", "Si", "Si", "Nb", "Nb", "Si", "Si", "Si", "Si", "Si", "Si", "Nb", "Nb", "Si", "Si", "Nb", "Nb", "Si", "Si", "Si", "Si", "Nb", "Nb", "Si", "Si", "Si", "Si", "Si", "Si", "Nb", "Nb", "Si", "Si", "Nb", "Nb", "Si", "Si", "Si", "Si", "Nb", "Nb", "Si", "Si", "Nb", "Nb", "Si", "Si", "Si", "Si", "Si", "Si", "Nb", "Nb", "Si", "Si", "Ga", "Ga", "Ga", "Ga", "Ga", "Ga", "Ga", "Ga", "Ga", "Ga", "Ga", "Ga", "Ga", "Ga", "Ga", "Ga", "Ga", "Ga", "Ga", "Ga", "Ga", "Ga", "Ga", "Ga", "Ga", "Ga", "Ga", "Ga", "Ga", "Ga", "Ga", "Ga", "Ga", "Ga", "Ga", "Ga", "Ga", "Ga", "Ga", "Ga", "Ga", "Ga", "Ga", "Ga", "Ga", "Ga", "Ga", "Ga", "Ga", "Ga", "Ga", "Ga", "Ga", "Ga", "Ga", "Ga", "Ga", "Ga", "Ga", "Ga", "Ga", "Ga", "Ga", "Ga", "Ga", "Ga", "Ga", "Ga", "Ga", "Ga", "Ga", "Ga"], "positions_angstrom": [[-11.003, -2.495, 5.5], [-7.088, 4.636, 5.5], [-12.368, -0.097, 5.618], [-4.234, -0.097, 5.618], [-5.498, 2.264, 5.646], [-9.413, -4.866, 5.646], [-3.951, 4.312, 5.845], [-7.866, -2.818, 5.845], [-2.409, 1.698, 5.892], [-10.544, 1.698, 5.892], [-9.277, -0.609, 5.936], [-1.142, -0.609, 5.936], [-13.414, -2.307, 6.196], [-5.279, -2.307, 6.196], [-12.003, -4.702, 6.349], [-8.088, 2.428, 6.349], [-6.748, 0.116, 6.238], [-14.882, 0.116, 6.238], [-4.27, 1.526, 7.702], [-12.404, 1.526, 7.702], [-5.663, 3.879, 7.78], [-9.578, -3.251, 7.78], [-10.955, -0.915, 7.817], [-2.821, -0.915, 7.817], [-1.043, 0.904, 8.132], [-9.177, 0.904, 8.132], [-3.922, 5.809, 8.062], [-7.837, -1.321, 8.062], [-2.459, 3.388, 8.029], [-6.374, -3.742, 8.029], [-6.728, 1.596, 8.445], [-10.642, -5.534, 8.445], [-13.456, -0.742, 8.499], [-5.321, -0.742, 8.499], [-12.049, -3.081, 8.552], [-8.134, 4.05, 8.552], [-9.595, -1.638, 9.937], [-5.679, 5.498, 9.973], [-2.844, 0.744, 10.021], [-10.978, 0.732, 9.992], [-4.203, 3.108, 10.031], [-8.146, -4.025, 10.001], [-14.509, -2.217, 10.384], [-6.363, -2.252, 10.339], [-13.149, -4.476, 10.378], [-9.219, 2.622, 10.35], [-7.788, 0.197, 10.4], [-11.724, -6.912, 10.435], [-12.065, -1.543, 10.682], [-3.902, -1.544, 10.716], [-10.657, -3.897, 10.782], [-6.722, 3.226, 10.764], [-5.305, 0.906, 10.781], [-13.462, 0.908, 10.79], [-2.899, 2.415, 12.131], [-11.072, 2.432, 12.049], [-4.271, 4.717, 12.294], [-8.164, -2.455, 12.234], [-9.524, -0.128, 12.251], [-1.434, -0.051, 12.294], [-13.099, -2.946, 12.602], [-4.961, -3.011, 12.585], [-11.77, -5.305, 12.716], [-7.768, 1.755, 12.656], [-14.466, -0.587, 12.587], [-6.319, -0.666, 12.489], [-5.272, 2.384, 12.868], [-9.207, -4.803, 12.909], [-3.908, 0.132, 12.969], [-12.003, 0.126, 12.871], [-10.654, -2.18, 12.891], [-6.774, 4.942, 12.995], [-22.585, 0.748, 14.595], [-18.168, 2.263, 14.523], [-25.527, -2.641, 14.951], [-20.284, -3.306, 15.096], [-15.956, -1.097, 14.779], [-24.281, -6.14, 15.39], [-22.84, -2.283, 14.698], [-18.652, -0.311, 15.152], [-26.806, -5.074, 15.067], [-26.116, 1.693, 14.072], [-20.781, 3.524, 15.031], [-28.624, -1.614, 14.997], [-20.397, 1.346, 16.465], [-16.206, 3.593, 16.587], [-24.013, -0.787, 16.46], [-18.167, -2.324, 16.588], [-14.296, -0.086, 16.585], [-21.975, -5.186, 16.568], [-20.895, -1.214, 16.561], [-16.805, 0.941, 16.493], [-24.279, -3.944, 16.716], [-23.053, 2.222, 16.545], [-18.721, 4.371, 16.492], [-26.619, -0.698, 16.558], [-21.255, -1.869, 18.958], [-17.238, 0.508, 18.958], [-25.271, -4.245, 18.958], [-23.364, 1.696, 18.958], [-19.348, 4.073, 18.958], [-27.381, -0.68, 18.958], [-23.635, -0.87, 18.958], [-19.618, 1.506, 18.958], [-27.651, -3.247, 18.958], [-21.525, -4.435, 18.958], [-17.509, -2.059, 18.958], [-25.541, -6.812, 18.958], [-19.247, -0.68, 20.382], [-15.23, 1.696, 20.382], [-23.263, -3.057, 20.382], [-21.356, 2.885, 20.382], [-17.34, 5.262, 20.382], [-25.373, 0.508, 20.382], [-21.627, 0.318, 20.382], [-17.61, 2.695, 20.382], [-25.643, -2.059, 20.382], [-19.517, -3.247, 20.382], [-15.501, -0.87, 20.382], [-23.533, -5.624, 20.382], [-22.31, -0.086, 22.739], [-18.293, 2.291, 22.739], [-26.326, -2.463, 22.739], [-20.2, -3.651, 22.739], [-16.183, -1.274, 22.739], [-24.216, -6.028, 22.739], [-22.58, -2.653, 22.739], [-18.564, -0.276, 22.739], [-26.596, -5.03, 22.739], [-24.69, 0.912, 22.739], [-20.673, 3.289, 22.739], [-28.706, -1.464, 22.739], [-20.301, 1.102, 24.164], [-16.285, 3.479, 24.164], [-24.318, -1.274, 24.164], [-18.192, -2.463, 24.164], [-14.175, -0.086, 24.164], [-22.208, -4.84, 24.164], [-20.572, -1.464, 24.164], [-16.556, 0.912, 24.164], [-24.588, -3.841, 24.164], [-22.682, 2.101, 24.164], [-18.665, 4.477, 24.164], [-26.698, -0.276, 24.164]]}, "structure_relaxed_by_DFT": {"cell_angstrom": [[-4.219, 7.13, 0.0], [-12.049, -7.13, 0.0], [0.0, 0.0, 29.664]], "elements": ["Si", "Si", "Nb", "Nb", "Si", "Si", "Si", "Si", "Si", "Si", "Nb", "Nb", "Si", "Si", "Nb", "Nb", "Si", "Si", "Si", "Si", "Nb", "Nb", "Si", "Si", "Si", "Si", "Si", "Si", "Nb", "Nb", "Si", "Si", "Nb", "Nb", "Si", "Si", "Si", "Si", "Nb", "Nb", "Si", "Si", "Si", "Si", "Si", "Si", "Nb", "Nb", "Si", "Si", "Nb", "Nb", "Si", "Si", "Si", "Si", "Nb", "Nb", "Si", "Si", "Nb", "Nb", "Si", "Si", "Si", "Si", "Si", "Si", "Nb", "Nb", "Si", "Si", "Ga", "Ga", "Ga", "Ga", "Ga", "Ga", "Ga", "Ga", "Ga", "Ga", "Ga", "Ga", "Ga", "Ga", "Ga", "Ga", "Ga", "Ga", "Ga", "Ga", "Ga", "Ga", "Ga", "Ga", "Ga", "Ga", "Ga", "Ga", "Ga", "Ga", "Ga", "Ga", "Ga", "Ga", "Ga", "Ga", "Ga", "Ga", "Ga", "Ga", "Ga", "Ga", "Ga", "Ga", "Ga", "Ga", "Ga", "Ga", "Ga", "Ga", "Ga", "Ga", "Ga", "Ga", "Ga", "Ga", "Ga", "Ga", "Ga", "Ga", "Ga", "Ga", "Ga", "Ga", "Ga", "Ga", "Ga", "Ga", "Ga", "Ga", "Ga", "Ga"], "positions_angstrom": [[-11.003, -2.495, 5.5], [-7.088, 4.636, 5.5], [-12.368, -0.097, 5.618], [-4.234, -0.097, 5.618], [-5.498, 2.264, 5.646], [-9.413, -4.866, 5.646], [-3.951, 4.312, 5.845], [-7.866, -2.818, 5.845], [-2.409, 1.698, 5.892], [-10.544, 1.698, 5.892], [-9.277, -0.609, 5.936], [-1.142, -0.609, 5.936], [-13.414, -2.307, 6.196], [-5.279, -2.307, 6.196], [-12.003, -4.702, 6.349], [-8.088, 2.428, 6.349], [-6.748, 0.116, 6.238], [-14.882, 0.116, 6.238], [-4.27, 1.526, 7.702], [-12.404, 1.526, 7.702], [-5.663, 3.879, 7.78], [-9.578, -3.251, 7.78], [-10.955, -0.915, 7.817], [-2.821, -0.915, 7.817], [-1.043, 0.904, 8.132], [-9.177, 0.904, 8.132], [-3.922, 5.809, 8.062], [-7.837, -1.321, 8.062], [-2.459, 3.388, 8.029], [-6.374, -3.742, 8.029], [-6.728, 1.596, 8.445], [-10.642, -5.534, 8.445], [-13.456, -0.742, 8.499], [-5.321, -0.742, 8.499], [-12.049, -3.081, 8.552], [-8.134, 4.05, 8.552], [-9.593, -1.636, 9.944], [-5.68, 5.505, 9.974], [-2.848, 0.741, 10.017], [-10.974, 0.735, 10.0], [-4.206, 3.112, 10.026], [-8.148, -4.02, 9.997], [-14.484, -2.221, 10.393], [-6.348, -2.251, 10.345], [-13.146, -4.485, 10.407], [-9.23, 2.637, 10.368], [-7.788, 0.203, 10.409], [-11.729, -6.92, 10.439], [-12.052, -1.557, 10.661], [-3.904, -1.541, 10.691], [-10.651, -3.895, 10.769], [-6.722, 3.247, 10.774], [-5.312, 0.904, 10.794], [-13.463, 0.918, 10.773], [-2.88, 2.408, 12.173], [-11.102, 2.444, 12.072], [-4.295, 4.74, 12.225], [-8.17, -2.435, 12.193], [-9.539, -0.115, 12.224], [-1.448, -0.038, 12.348], [-13.085, -2.935, 12.62], [-4.964, -2.972, 12.587], [-11.748, -5.289, 12.743], [-7.793, 1.783, 12.657], [-14.45, -0.574, 12.55], [-6.349, -0.635, 12.524], [-5.25, 2.409, 12.858], [-9.208, -4.818, 12.945], [-3.929, 0.121, 12.99], [-11.992, 0.113, 12.841], [-10.633, -2.212, 12.867], [-6.789, 4.946, 12.971], [-22.604, 0.848, 14.556], [-18.485, 2.722, 14.711], [-25.498, -2.347, 14.957], [-20.496, -3.459, 15.154], [-15.912, -0.683, 14.585], [-24.435, -6.098, 15.298], [-22.921, -2.218, 14.653], [-18.459, -0.056, 15.051], [-26.921, -4.7, 15.134], [-26.144, 1.615, 14.077], [-21.095, 3.926, 14.928], [-28.249, -1.64, 14.977], [-20.394, 1.466, 16.243], [-16.694, 3.747, 16.64], [-23.909, -0.513, 16.449], [-18.494, -2.103, 16.614], [-14.38, 0.125, 16.586], [-22.19, -4.975, 16.561], [-21.041, -1.108, 16.445], [-16.807, 1.178, 16.58], [-24.539, -3.899, 16.671], [-22.946, 2.393, 16.57], [-19.144, 4.711, 16.535], [-26.523, -0.454, 16.603], [-21.381, -1.81, 18.952], [-17.364, 0.567, 18.952], [-25.397, -4.187, 18.952], [-23.49, 1.755, 18.952], [-19.474, 4.132, 18.952], [-27.507, -0.622, 18.952], [-23.761, -0.812, 18.952], [-19.744, 1.565, 18.952], [-27.777, -3.188, 18.952], [-21.651, -4.377, 18.952], [-17.635, -2.0, 18.952], [-25.667, -6.754, 18.952], [-19.372, -0.622, 20.377], [-15.356, 1.755, 20.377], [-23.389, -2.998, 20.377], [-21.482, 2.944, 20.377], [-17.466, 5.32, 20.377], [-25.498, 0.567, 20.377], [-21.752, 0.377, 20.377], [-17.736, 2.754, 20.377], [-25.769, -2.0, 20.377], [-19.643, -3.188, 20.377], [-15.626, -0.812, 20.377], [-23.659, -5.565, 20.377], [-22.435, -0.027, 22.734], [-18.419, 2.349, 22.734], [-26.452, -2.404, 22.734], [-20.326, -3.592, 22.734], [-16.309, -1.216, 22.734], [-24.342, -5.969, 22.734], [-22.706, -2.594, 22.734], [-18.69, -0.217, 22.734], [-26.722, -4.971, 22.734], [-24.816, 0.971, 22.734], [-20.799, 3.348, 22.734], [-28.832, -1.406, 22.734], [-20.427, 1.161, 24.159], [-16.411, 3.538, 24.159], [-24.444, -1.216, 24.159], [-18.318, -2.404, 24.159], [-14.301, -0.027, 24.159], [-22.334, -4.781, 24.159], [-20.698, -1.406, 24.159], [-16.681, 0.971, 24.159], [-24.714, -3.782, 24.159], [-22.807, 2.159, 24.159], [-18.791, 4.536, 24.159], [-26.824, -0.217, 24.159]]}, "notes_on_the_results": {"warnings": ["The first layer's atoms have moved sideways against one another by 0.6 Å in rms, so that layer has turned or rearranged under the rest of the film, and the results are for that structure. In PET-MAD this placing takes 2.04 J/m² to part, against a median of 1.99 for all 16.", "Ga(010) is a costly face of α-Ga (1.32 J/m², against 0.75 for (100) by the same method), so it overstates how strongly gallium can hold."]}, "run_times": ["search of a film's placings with PET-MAD (144 atoms): 160 s on 16 vCPUs (AMD EPYC).", "r²SCAN+rVV10 relaxation of a slab, 6 runs (72 to 144 atoms): 56 to 878 s each on 16 vCPUs (AMD EPYC, Intel Xeon)."]}